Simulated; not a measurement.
{"formula": "Sr12Bi4PN3", "space_group": "Im-3m", "property": "band gap under pressure", "method": {"name": "r²SCAN+rVV10, from cells of slightly less and more volume with the shape and atoms relaxed, at 0 K", "program": "dft", "known_error": "In our tests of r²SCAN on nine mostly stiff crystals without moments, the gap's dE/d ln V was on average 1.0 eV from the measured one and its dE/dP 7 meV per GPa, though a soft crystal's error per GPa can be many times that."}, "notes": ["The remaining notes are on the crystal's structure and ground state.", "The ground state's two gaps alone don't show whether spin–orbit coupling has inverted the bands.", "Without spin–orbit coupling, the gap in r²SCAN+rVV10 of a compound of Pb, Bi or Po can be far wider than the real one, as it is in PbTe and Bi₂Te₃.", "With spin–orbit coupling a gap in r²SCAN+rVV10 is usually too narrow, unless the bands are inverted, so it needn't be nearer the real one than the gap without."], "caution": "Some of these results are doubtful; see the notes after them.", "values": {"gap_slope_with_pressure_meV_per_GPa": null, "gap_slope_with_log_volume_eV": null, "least_direct_gap_slope_with_log_volume_eV": null, "hydrostatic_bulk_modulus_GPa": 44.5}, "structure": {"cell": {"a": 10.656}, "sites": [["Sr", "12d", 0.25, 0, 0.5], ["Sr", "12e", 0.2653, 0, 0], ["Bi", "8c", 0.25, 0.25, 0.25], ["P", "2a", 0, 0, 0], ["N", "6b", 0, 0.5, 0.5]], "relaxed_in": "r²SCAN+rVV10", "starting_structure": "a calculated one from the Alexandria database"}, "ground_state": {"method": "r²SCAN+rVV10", "program": "dft", "energy_above_hull_meV_per_atom": 39, "band_gap_eV": 0.59, "band_gap_with_spin_orbit_eV": 0.34, "magnetic_order": "none"}, "notes_on_the_results": {"notes": ["With 2% less and more volume (steps of 0.02 in ln V), and the shape and atoms relaxed, the pressure changes by +0.93 and −0.85 GPa, which is a bulk modulus of 44.5 GPa.", "The r²SCAN+rVV10 gap changes by −36 meV when squeezed and by +16 meV when stretched. Those make no single slope. The squeezed side alone gives a dE/d ln V of 1.82 eV and the stretched side 0.78, and neither counts as a result.", "The least direct gap is given no slope, since the cell folds the bands of a smaller one.", "Spin–orbit coupling may invert the bands, and these values, which leave it out, could then be far off."]}, "run_times": {"this_property": ["r²SCAN+rVV10 relaxation in a fixed cell, 3 runs (20 atoms, 4×4×4 k-mesh): from 7 s (1 step) to 10 s (3 steps) on 16 vCPUs (AMD EPYC), summing to 26 s.", "r²SCAN+rVV10 single point with band energies (20 atoms, 4×4×4 k-mesh, bands at 7 k-points): 8 s on 16 vCPUs (AMD EPYC).", "r²SCAN+rVV10 single point with band energies, 2 runs (20 atoms, 32 k-points, bands at 7 k-points): 18 s each on 4 vCPUs (AMD EPYC).", "Together these used 11 vCPU-minutes."]}}